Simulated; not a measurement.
{"formula": "TaB2", "space_group": "P6/mmm", "property": "sound speeds, the Debye temperature, and rough estimates of the thermal conductivity", "method": {"name": "Christoffel's equation for sound, starting from the crystal as relaxed in AM05", "program": "VASP 6.6.1", "run_in": "AM05", "by_quantity": ["Debye temperature, longitudinal speed of sound, transverse speed of sound: AM05, from the elastic constants"], "in_general": "The elastic constants, from strained cells in the ground state's own method, give the speeds and the Debye temperature. Cahill's model gives the conductivity of a glass, and Slack's formula a rough one for the crystal, with no scattering calculated and the anharmonicity guessed from Poisson's ratio. In our test on 51 measured crystals, with r²SCAN's elastic constants, Slack's was typically off by a factor of 2.6, either way. The ground state's own program gives the stresses. Our own scripts fit the elastic constants to them, and apply the published formulas."}, "values": {"longitudinal_sound_speed_of_a_polycrystal_in_km/s": 7.02, "shear_sound_speed_of_a_polycrystal_in_km/s": 4.19, "Debye_mean_of_the_sound_speeds_in_km/s": 4.62, "highest_sound_speed_in_any_direction_in_km/s": 7.21, "lowest_sound_speed_in_any_direction_in_km/s": 3.69, "acoustic_impedance_of_a_polycrystal_in_MRayl": 87.6, "Debye_temperature_from_the_elastic_constants_in_K": 662, "least_lattice_thermal_conductivity_at_300_K_by_Cahill's_model_in_W/(m_K)": 1.52, "lattice_thermal_conductivity_at_300_K_by_Slack's_formula_in_W/(m_K)": null}, "structure": {"cell": {"a": 3.086, "c": 3.27}, "sites": [["Ta", "1a", 0, 0, 0], ["B", "2d", "1/3", "2/3", 0.5]], "relaxed_in": "AM05", "starting_structure": "a measured one from the Crystallography Open Database"}, "notes_on_the_results": {"notes": ["Sound, from the elastic constants by VASP's AM05: in a polycrystal 7.02 km/s lengthwise and 4.19 in shear, from a bulk modulus of 324 GPa, a shear modulus of 218 GPa and a density of 12.47 g/cm³. Its acoustic impedance is 87.6 MRayl.", "The three waves' speeds in km/s are 7.14, 4.44 and 4.35 along a; 6.27, 4.35 and 4.35 along c. Over all directions they range from 3.69 to 7.21.", "Debye temperature: 662 K, from a mean speed of 4.62 km/s, which is over the single crystal's directions and weights the slowest waves most.", "Cahill's model gives 1.52 W/(m K) at 300 K for the conductivity that its lattice would have as a glass, which is roughly the least that it could have.", "In AM05 it is a metal, whose electrons carry and scatter heat, so Slack's estimate is left out."]}, "run_times": {"this_calculation": ["The learned potential PET-OMat, finite-difference Hessian to precondition DFT's relaxation, 4 runs (3 atoms): 1 to 8 s each on 4 vCPUs (AMD EPYC), summing to 17 s.", "VASP, AM05 relaxation in a fixed cell for the elastic constants, 4 runs (3 atoms, 13,248 k-points): from 25 s (1 step) to 4.7 min (2 steps) on 16 vCPUs, summing to 9.0 min.", "Together these used 2.4 vCPU-hours."]}}